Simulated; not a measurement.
{"formula": "Zr5Ti", "space_group": "P-62m", "property": "plasma frequency and Fermi velocity", "method": {"name": "r²SCAN", "program": "The DFT code and BoltzTraP2 26.3.1", "known_error": "In our tests on 28 metals, its plasma frequencies missed the measured ones by 13% in the median and were mostly too high, most of all in the magnets Fe and FeSn, at 1.7 and 2.6 times the measured."}, "notes": ["BoltzTraP2 interpolated the bands from 854 irreducible k-points. The sums over the Fermi surface are at 300 K, without spin–orbit coupling. The plasma frequency is Drude's, unscreened. All electrons are taken to have one mean free path λ, which isn't calculated. Correlations that make electrons heavier are left out."], "structure": {"cell": {"a": 5.546, "c": 5.056}, "sites": [["Zr", "2c", "1/3", "2/3", 0], ["Zr", "3g", 0.3184, 0, 0.5], ["Ti", "1a", 0, 0, 0]], "relaxed_in": "r²SCAN", "starting_structure": "a calculated one from the Alexandria database"}, "values": {"plasma_frequency_eV": 2.63, "rms_fermi_velocity_1e5_m_per_s": 3.25, "resistivity_times_mean_free_path_1e-16_ohm_m2": 24.9, "lowest_plasma_frequency_eV": 2.41, "highest_plasma_frequency_eV": 3.03, "resistivity_times_mean_free_path_along_best_axis_1e-16_ohm_m2": 18.2, "resistivity_times_mean_free_path_along_worst_axis_1e-16_ohm_m2": 30.6}, "ground_state": {"method": "r²SCAN", "program": "dft", "energy_above_hull_meV_per_atom": 37, "magnetic_order": "none"}, "notes_on_the_results": {"notes": ["The plasma frequency is 2.41 eV in the ab plane and 3.03 along c, with a root mean square of 2.63. On their own k-mesh, these sums have 0.56 states per eV and atom at the Fermi level.", "The resistivity times λ is 30.6 × 10⁻¹⁶ Ω m² in the ab plane and 18.2 along c, with a harmonic mean of 24.9."]}, "run_times": {"this_property": ["r²SCAN single point with band energies, 2 runs (6 atoms, 392 k-points): 18 s (bands at 60 k-points) and 35 s (bands at 133 k-points) on 4 vCPUs (Intel Xeon).", "r²SCAN single point with band energies, 5 runs (6 atoms, 392 k-points): from 9 s to 15 s (both of those: bands at 320 k-points) on 16 vCPUs, summing to 59 s.", "BoltzTraP2, band interpolation and Boltzmann transport, 4 runs (6 atoms, 7 bands): from 3 s (133 irreducible k-points) to 9 s (854 irreducible k-points) on 4 vCPUs (AMD EPYC), summing to 20 s.", "Together these used 21 vCPU-minutes."]}}